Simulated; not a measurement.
{"formula": "CdMn2O4", "space_group": "I4_1/amd", "property": "band gap", "method": {"name": "HSE06, without phonons or spin–orbit coupling", "program": "dft", "known_error": "In our tests on 44 magnetic insulators of 3d metals, HSE06 missed the measured gap, mostly an edge of absorption, by 0.7 eV on average, and was usually too wide."}, "notes": ["HSE06's band edges were sought on its k-mesh, at points where the ground state's bands lie at or near their edges, and where its own levels pointed to a narrower gap. So a place that symmetry doesn't fix is usually taken from those bands, and is only rough.", "Excitations within a partly filled d shell can absorb light far below this gap.", "Coordinates of k are in the reciprocal axes of the conventional cell.", "The remaining notes are on the crystal's structure and ground state.", "r²SCAN+U can choose the wrong magnetic order, or give one to a crystal that really has none."], "caution": "The crystal's structure or ground state is in some doubt; see the notes after the results.", "values": {"band_gap_eV": 2.87, "gap_type": "indirect", "valence_top_at": "near k = (0.31, 0.27, 0.42)", "conduction_bottom_at": "near k = (0.48, 0.48, 0.51)", "least_direct_gap_eV": 2.98, "least_direct_gap_at": "near k = (0.48, 0.48, 0.51)", "sizes_of_the_largest_moments_within_atomic_spheres_μB": {"Mn": 3.35}}, "structure": {"origin_choice": 2, "cell": {"a": 5.837, "c": 9.866}, "sites": [["Cd", "4a", 0, 0.75, 0.125], ["Mn", "8d", 0, 0, 0.5], ["O", "16h", 0, 0.0335, 0.2656]], "relaxed_in": "r²SCAN+U (U = 1.7 eV on Mn)", "starting_structure": "a calculated one from the Materials Project"}, "ground_state": {"method": "r²SCAN+U", "program": "dft", "energy_above_hull_meV_per_atom": 0, "band_gap_eV": 1.48, "magnetic_order": "antiferromagnetic"}, "notes_on_the_results": {"notes": ["The remaining notes are on the crystal's structure and ground state.", "Learned potentials relaxed some other structures of this formula and put them higher, and DFT didn't calculate them, so one may still be lower.", "In its magnetic order, a distortion strains the crystal by up to 0.6%, which is averaged out in the structure that is given."]}, "run_times": {"this_property": ["HSE06 single point with band energies (14 atoms, 4×4×4 k-mesh, bands at 6 k-points, spin-polarised): 50 s on 16 vCPUs (AMD EPYC)."]}}